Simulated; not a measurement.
{"film": "amorphous Ga–Zn oxide (Ga:Zn = 2:1)", "defect": "an oxygen vacancy", "method": "Plane-wave PAW DFT in VASP 6.6.1, with the potentials In_d, Ga_d_GW, Zn, O and H, at 450 eV, in a periodic amorphous cell of about 72 metal atoms, made self-consistent at the one k-point (¼, ¼, ¼). Each run begins with a rough one in PBEsol, which in a charged cell gives a BRMIX warning, as it starts from neutral atoms. Every run is a single point at a structure that r²SCAN relaxed in our DFT code, in a cell that a learned potential had quenched. A defect's structure is a minimum from a search about one site. It needn't be the lowest there, nor its charge the stable one. The cell has one defect for about 100 O, and a uniform background cancels any charge. Its O are matched to the perfect film's by the least movement, which also names any vacant site, and a distance from the defect is from the nearest of that site and its H. r²SCAN and LAK are meta-GGAs, and HSE06 is a screened hybrid. A shift is a core electron's binding energy, as XPS sees it, less its element's mean in the perfect cell. An initial-state shift has no hole, and is that of the depth of r²SCAN's 1s level, for the metals too. A shift with the hole comes from the cost in total energy of taking an electron from one atom's O 1s, In 3d, Ga 2p or Zn 2p shell and out of the cell, while the valence electrons relax, without spin, and the atoms and the other core electrons are held. That cost less the 1s level's depth is set against its mean over eight O, or two atoms of that metal, drawn at random from the perfect cell, and the difference is added to the initial-state shift. A defect's cell is aligned with the perfect one on the levels of the half of the atoms that lie furthest from the defect. The atoms described are any hydroxyl's O, the nearest metal to any H on metal and, where electrons are trapped, the nearby metal or pair of metals whose spheres gain most s electrons in r²SCAN. Beside an H, those must also match the metals that hold the electrons in our DFT code. If that leaves no O or no metal, the most changed one is added, which is that within 4 Å whose 1s level the defect moves most, up or down. In, Ga and Zn count as bonded to O within 2.65, 2.35 and 2.5 Å, and to H within 2.45, 2.2 and 2.25, and H to O within 1.3.", "film's_making": "The film is modelled by 8 cubic, periodic and stoichiometric cells of 168 atoms, with no surface and no hydrogen of their own. A learned potential cooled each from a melt, at 10 K/ps from 1,900 to 700 K, at no pressure. r²SCAN relaxed the cells to zero pressure, though a cube keeps a shear stress of about 1 GPa, and aged them: it put a vacancy (neutral, and +2) or a proton at each O, or a hydride beside each metal atom, relaxed, undid that and relaxed again, and kept any form that was over 0.04 eV lower with no O–O or metal–metal bond. A wider search can still find lower ones. A sputtered or ALD film isn't made so, and its structure may differ.", "known_errors": "An initial-state shift can have the wrong sign beside a defect: in our first 450 or so defects, r²SCAN's hole added 0.4 to 1.0 eV at a hydroxyl, and took 0.3 to 1.0 eV from a metal with trapped electrons, 0.2 ± 0.1 from a hydride's metal and 0.1 ± 0.2 from an O beside a vacancy. Beside a charged defect that was alone, with no free carriers, the shifts would be roughly 0.2 eV higher for each positive charge and lower for each negative one, which can be 100% of them, and that isn't added. The few drawn atoms leave the zero of the shifts with a hole unsure by about 0.04 eV, or 8% of a shift of 0.5 eV. In five defects' cells, a cutoff of 600 eV or four k-points moved r²SCAN's shifts by at most 0.01 eV, or 2% of their mean size. Between gases, such shifts were within about 5% of those of PySCF with all electrons, though each metal had only two or three gases. No larger cell was tried, and no second code has repeated a film.", "lab_check": "Against hydroxyls' measured O 1s shifts in eight crystalline hydroxides and oxyhydroxides, r²SCAN's were 14% (0.16 eV) off on average, mostly too small, which passes our bar of 25%. LAK's and HSE06's were 12% off. In amorphous InGaZnO₄, ZnGa₂O₄ and ZnAl₂O₄, seven separations of O 1s from a metal's line, less the same in that metal's own oxide, were 92% (0.23 eV) off in r²SCAN, which misses that bar, though the sources themselves scatter by 0.1 to 0.3 eV. The shifts of metal–metal bonds in GaSe and InSe had the right sign and were 33% too small, but are too few for a test. No shift at a vacancy or a hydride was checked.", "series": "XPS shifts: oxygen vacancies in amorphous Ga–Zn oxide (Ga:Zn = 2:1)", "cell": {"name": "cell 5, site 152", "atoms_with_no_defect": "Ga48 Zn24 O96", "side_Å": 12.79, "film's_density_g/cm³": 5.08}, "charge": "+2", "metals_about_the_vacant_site_in_the_perfect_film": "Ga2Zn", "atoms_within_4_Å_of_the_defect_or_described_below,_by_their_numbers_in_this_cell,_xyz_in_Å": "the vacant site: 0.00 0.00 0.00; Zn 61: 0.76 0.11 1.50; O 105: 1.93 -0.15 -0.09; O 111: -0.31 1.57 -1.26; Ga 6: 1.40 0.99 -1.34; O 89: -0.53 1.59 1.72; Ga 11: -1.37 2.15 0.15; O 80: -0.21 -1.49 2.07; O 115: -2.26 -0.66 -1.55; O 95: 0.12 -2.68 -1.11; Ga 9: -1.67 -2.37 -1.01; Zn 60: -1.48 0.67 -2.69; Ga 12: -2.05 -1.68 1.96; O 133: 1.78 0.11 -2.91; O 148: 2.51 0.22 2.37; O 143: -3.24 -0.39 1.32; O 149: -3.13 1.76 0.03; Ga 33: 1.73 -3.16 -0.32; O 98: 2.36 -2.46 1.21; Ga 3: 3.52 -0.63 0.85; Ga 21: -3.73 0.03 -0.57; O 85: -2.46 -2.84 0.60; O 154: 2.57 2.46 -1.47; Ga 32: 1.13 -2.68 2.57", "about_this_form": ["The film doesn't go back once this defect is undone, so its changes include a lasting rearrangement."], "atoms": [{"line": "O 1s of atom 89", "is": "the most changed O within 4 Å", "neighbours_(and_how_many_O_each_metal_has)": "Ga at 1.86 Å (4 O), Ga at 1.87 Å (4 O), Zn at 1.98 Å (4 O)", "from_the_defect_Å": 2.4, "in_the_perfect_film": "Ga at 1.84 Å (5 O), Ga at 1.89 Å (5 O), Zn at 1.94 Å (5 O)", "moved_from_there_Å": 0.71, "initial-state_shift_in_r²SCAN_eV": 0.67, "of_which_the_change_from_the_perfect_film_eV": 0.91, "shift_with_the_hole_eV": {"r²SCAN": 0.6, "LAK": 0.61, "HSE06": 0.62}}, {"line": "Ga 2p of atom 21", "is": "the most changed metal within 4 Å", "neighbours": "O at 1.90, 1.92, 1.93, 1.97 and 2.00 Å; nearest metal Zn at 2.96 Å", "from_the_defect_Å": 3.78, "in_the_perfect_film": "O at 1.84, 1.86, 1.86 and 1.88 Å; nearest metal Zn at 2.84 Å", "moved_from_there_Å": 0.55, "initial-state_shift_in_r²SCAN_eV": -0.12, "of_which_the_change_from_the_perfect_film_eV": -0.46, "shift_with_the_hole_eV": {"r²SCAN": -0.18, "LAK": -0.13, "HSE06": -0.18}}], "other_atoms_within_4_Å": {"columns": "the atom (and its neighbours), its distance from the defect in Å, its initial-state shift in r²SCAN, and the change in that from the perfect film, in eV", "rows": ["Zn 61 (4 O) 1.69 0.07 -0.07", "O 105 (Ga2Zn, was Ga3Zn) 1.94 -0.24 -0.02", "O 111 (Ga2Zn, was Ga3Zn) 2.04 0.30 0.38", "Ga 6 (4 O, was 5 O) 2.18 -0.20 0.04", "Ga 11 (4 O, was 5 O) 2.55 0.10 0.12", "O 80 (Ga2Zn) 2.56 0.22 0.21", "O 115 (Ga2Zn) 2.82 0.16 -0.34", "O 95 (Ga3) 2.91 -0.40 -0.03", "Ga 9 (4 O) 3.07 -0.04 -0.35", "Zn 60 (4 O) 3.15 0.20 -0.06", "Ga 12 (4 O) 3.30 -0.11 0.20", "O 133 (Ga2Zn) 3.41 -0.15 0.26", "O 148 (Ga2Zn2) 3.46 -0.43 -0.55", "O 143 (Ga3, was Ga4) 3.52 -0.11 0.25", "O 149 (Ga2Zn, was Ga3Zn) 3.59 -0.38 -0.80", "Ga 33 (4 O) 3.62 -0.16 -0.06", "O 98 (Ga3, was Ga2Zn) 3.62 -0.19 -0.39", "Ga 3 (6 O, was 5 O) 3.68 -0.31 -0.08", "O 85 (Ga2Zn) 3.80 -0.14 -0.48", "O 154 (Ga3) 3.85 0.70 0.71", "Ga 32 (4 O) 3.88 0.03 -0.05"]}, "initial-state_shifts_in_r²SCAN_of_the_cell's_95_O": {"mean_change_from_the_perfect_film_of_the_13_within_4_Å_eV": 0.01, "greatest_eV": {"here": 0.81, "at_the_same_sites_in_the_perfect_film": 0.9}, "number_over_+0.8_eV": {"here": 1, "at_the_same_sites_in_the_perfect_film": 1}}, "rough_addition_to_the_shifts_beside_the_defect_if_it_were_alone,_with_no_background_or_free_carriers,_as_a_point_charge_in_the_film's_calculated_static_permittivity_eV": 0.51, "mean_seconds_for_one_hole_on_16_vCPUs,_with_the_last_two_starting_from_r²SCAN's_orbitals": {"the start in PBEsol": 234, "r²SCAN": 360, "LAK": 382, "HSE06": 3168}, "run_times": ["r²SCAN ground state, with core levels and field gradients, in VASP, 2 runs (167 to 168 atoms): 681 to 1,176 s each on 16 vCPUs (AMD EPYC).", "single points with a core hole in r²SCAN, then LAK, then HSE06, in VASP, 2 runs (167 atoms): 3,581 to 4,710 s each on 16 vCPUs (AMD EPYC, Intel Xeon).", "LAK ground state, with core levels and field gradients, in VASP (167 atoms): 619 s on 16 vCPUs (AMD EPYC).", "HSE06 ground state, with core levels and field gradients, in VASP (167 atoms): 3,793 s on 16 vCPUs (Intel Xeon)."]}